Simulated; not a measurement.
{"formula": "Tl3ReClF6", "space_group": "P4/mbm", "property": "Bader charges", "method": {"name": "r²SCAN, with Bader's analysis of the density", "program": "our DFT code", "known_error": "In our tests on over 100 crystals, our DFT code's and VASP's mean charges of an element differed by 0.01 e in the median, and by about 0.3 e at most, in perchlorates, where our DFT code's match a calculation with all the electrons."}, "notes": ["A Bader charge is not an oxidation state: in a salt it's usually smaller, and in an alloy it also counts how the atoms share the space.", "Our own script averages the atoms' charges, and gives any maximum of the density on a bond between two like atoms of a non-metal or metalloid to those atoms.", "The values leave out spin–orbit coupling.", "The remaining notes are on the crystal's structure and ground state.", "With spin–orbit coupling a gap in r²SCAN is usually too narrow, so it needn't be nearer the real one than the gap without.", "The magnetic orders were compared without spin–orbit coupling, which is strong on Re, and can change which is lowest.", "r²SCAN can choose the wrong magnetic order, or give one to a crystal that really has none."], "caution": "The crystal's structure or ground state is in some doubt; see the notes after the results.", "values": {"mean_charges_e": {"Tl": 0.86, "Re": 2.5, "Cl": -0.71, "F": -0.73}, "mean_basin_volumes_Å3": {"Tl": 29.6, "Re": 11.5, "Cl": 28.9, "F": 15.1}}, "structure": {"cell": {"a": 8.409, "c": 6.211}, "sites": [["Tl", "2a", 0, 0, 0], ["Tl", "4h", 0.1796, 0.6796, 0.5], ["Re", "2d", 0, 0.5, 0], ["Cl", "2b", 0, 0, 0.5], ["F", "4g", 0.1651, 0.6651, 0], ["F", "8k", 0.3864, 0.8864, 0.2301]], "relaxed_in": "r²SCAN", "starting_structure": "a calculated one from the Open Quantum Materials Database"}, "ground_state": {"method": "r²SCAN", "program": "our DFT code", "energy_above_hull_meV_per_atom": 17, "magnetic_order": "ferromagnetic", "kind_of_order_is_decided_in_this_method": false}, "notes_on_the_results": {"notes": ["The remaining notes are on the crystal's structure and ground state.", "The magnetic order is undecided, since the lowest states are too close to rank with confidence.", "The gap depends on the order: in r²SCAN and on the same k-points, another state, with opposed spins and no net moment, has a gap that is 0.05 eV wider.", "Without a U, the gap in r²SCAN of a compound with moments on an open d shell can be several times too narrow."]}, "run_times": {"this_property": ["Our DFT code, r²SCAN single point with Bader charges (22 atoms, 150 k-points, spin-polarised): 42 s on 16 vCPUs (Intel Xeon)."]}}